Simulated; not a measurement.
{"formula": "BaGa2Si2O8", "space_group": "C2/c", "property": "relaxed structure and ground state", "method": {"name": "revPBE", "program": "dft", "in_general": "The crystal is relaxed with density functional theory in a plane-wave PAW code, using revPBE, a GGA functional, with spin. DFT starts from a learned potential's guess (PET-MAD or PET-OMat) where that lies near the starting structure, and from the starting structure too where the guess goes far. A few collinear magnetic orders are tried wherever a moment survives, and the relaxation keeps the starting symmetry unless such an order lowers it. All this is at 0 K, for perfectly ordered crystals, without zero-point energy, spin–orbit coupling, a Hubbard U or long-range dispersion forces."}, "values": {"volume_Å3_per_atom": 15.64, "density_g_per_cm3": 3.77, "formation_energy_eV_per_atom": -2.408, "band_gap_eV": 4.04, "least_direct_gap_eV": 4.07, "magnetic_order": "none"}, "structure": {"cell": {"a": 13.761, "b": 13.504, "c": 8.905, "beta": 100.69}, "sites": [["Ba", "8f", 0.1853, 0.2518, 0.2142], ["Ga", "8f", 0.076, 0.1251, 0.5371], ["Ga", "8f", 0.1301, 0.4343, 0.8872], ["Si", "8f", 0.0765, 0.362, 0.5226], ["Si", "8f", 0.1438, 0.0715, 0.9062], ["O", "8f", 0.0444, 0.3673, 0.9917], ["O", "8f", 0.0606, 0.122, 0.9945], ["O", "8f", 0.1076, 0.2504, 0.4692], ["O", "8f", 0.116, 0.4309, 0.393], ["O", "8f", 0.1324, 0.049, 0.4022], ["O", "8f", 0.1368, 0.3826, 0.6966], ["O", "8f", 0.1447, 0.1178, 0.7358], ["O", "8f", 0.2492, 0.1159, 0.0056]], "relaxed_in": "revPBE", "starting_structure": "a measured one from the Crystallography Open Database", "before_relaxation": {"space_group": "C2/c", "cell": {"a": 13.468, "b": 13.212, "c": 8.726, "beta": 100.88}, "sites": [["Ba", "8f", 0.1848, 0.2497, 0.2153], ["Ga", "8f", 0.0763, 0.1245, 0.5335], ["Ga", "8f", 0.1311, 0.4343, 0.8858], ["Si", "8f", 0.0763, 0.3628, 0.5206], ["Si", "8f", 0.144, 0.0694, 0.9024], ["O", "8f", 0.0448, 0.3687, 0.9911], ["O", "8f", 0.0597, 0.1175, 0.9943], ["O", "8f", 0.1061, 0.2502, 0.4688], ["O", "8f", 0.1159, 0.4308, 0.3897], ["O", "8f", 0.1349, 0.0521, 0.398], ["O", "8f", 0.1383, 0.3838, 0.6954], ["O", "8f", 0.1434, 0.1179, 0.7317], ["O", "8f", 0.2499, 0.1159, 0.0041]]}}, "measured": ["Measured at an unlisted temperature: a = 13.468 Å, b = 13.212 Å, c = 8.726 Å and β = 100.88° (Kroll et al., Acta Crystallographica B 34, 359, 1978; COD 2106371). The relaxed volume is 6.6% larger. In the measured cell, the relaxed fractional coordinates put every atom within 0.07 Å of its measured place."], "notes_on_the_results": {"notes": ["Relaxed BaGa₂Si₂O₈: space group C2/c, 52 atoms in the primitive cell, 15.64 Å³ per atom, 3.77 g/cm³", "Neighbours: Ba has 9 O at 2.68 to 3.36 Å [1 more O at 3.62 Å]. Ga1 and Ga2 have 4 O at 1.83 to 1.88 Å [GaO₄ tetrahedron, angles 98 to 118°]. Si1 and Si2 have 4 O at 1.63 to 1.66 Å [SiO₄ tetrahedron, angles 100 to 116°]. O1, O2, O3 and O7 have 1 Si at 1.64 to 1.66 Å, 1 Ga at 1.85 to 1.87 Å (Si–O–Ga 130 to 145°) and 1 Ba at 2.68 to 2.95 Å. O4, O5 and O6 have 1 Si at 1.63 to 1.65 Å, 1 Ga at 1.83 to 1.86 Å (Si–O–Ga 126 to 146°) and 1 Ba at 3.03 to 3.36 Å. O8 has 1 Si at 1.66 Å, 1 Ga at 1.88 Å (Si–O–Ga 138°) and 2 Ba at 2.86 and 2.91 Å. The shortest Ga–Si distance is 3.11 Å, Ba–Si 3.63 Å, Ba–Ga 3.78 Å and Ga–Ga 3.94 Å.", "Formation energy: −2.408 eV per atom, from bcc Ba (space group Im-3m), α-Ga (space group Cmce), Si (space group Fd-3m) and O₂ molecules.", "Magnetism: no moments survive from a start with parallel spins.", "Band gap (revPBE): 4.04 eV, indirect, from the zone-boundary point k = (1, 0, 0) to Γ. The least direct gap is 4.07 eV, at Γ. Here k is in the reciprocal axes of the conventional cell."]}, "run_times": {"this_calculation": ["The learned potential PET-MAD, first guess at the structure, which DFT may not use (52 atoms): 23 s on 4 vCPUs (AMD EPYC).", "revPBE single point, 2 runs (52 atoms): 17 s (54 k-points) and 18 s (18 k-points, spin-polarised) on 16 vCPUs (AMD EPYC).", "revPBE relaxation (52 atoms, 18 k-points, 6 steps): 20 s on 16 vCPUs (AMD EPYC).", "revPBE single point with band energies, 2 runs (52 atoms, 12 k-points): 13 s (bands at 19 k-points) and 28 s (bands at 59 k-points) on 16 vCPUs (AMD EPYC).", "Together these used 27 vCPU-minutes."]}}